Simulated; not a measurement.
{"formula": "CrRu3P2", "space_group": "Pmc2_1", "property": "band gap", "method": {"name": "HSE06, without phonons or spin–orbit coupling", "program": "dft", "known_error": "In our tests HSE06 closed several narrow gaps, of up to 0.3 eV, and an optical one of 0.75 eV. A zero can also be false where the real crystal has a lower symmetry."}, "notes": ["The run keeps the crystal's symmetry, so it could miss a gap that needs orbitals or charges to order.", "The remaining notes are on the crystal's structure and ground state.", "r²SCAN puts the magnetic metals Cr, Fe and Co too low in energy beside many of their compounds, so one that has been made can seem unstable, most of all where that element is among its competing phases.", "r²SCAN can give a metal moments that are too large, or that the real one lacks, and can choose the wrong order."], "values": {"band_gap_eV": 0.0}, "structure": {"cell": {"a": 3.787, "b": 6.828, "c": 6.117}, "sites": [["Cr", "2a", 0, 0.0828, 0], ["Ru", "2a", 0, 0.3178, 0.3862], ["Ru", "2b", 0.5, 0.1855, 0.6808], ["Ru", "2b", 0.5, 0.4066, 0.0608], ["P", "2a", 0, 0.373, 0.7596], ["P", "2b", 0.5, 0.1338, 0.2955]], "relaxed_in": "r²SCAN", "starting_structure": "a calculated one from the Alexandria database"}, "ground_state": {"method": "r²SCAN", "program": "dft", "energy_above_hull_meV_per_atom": 23, "band_gap_eV": 0.0, "magnetic_order": "antiferromagnetic"}, "run_times": {"this_property": ["HSE06 single point with band energies (12 atoms, 108 k-points, bands at 16 k-points, spin-polarised): 21 min on 16 vCPUs (AMD EPYC).", "HSE06 single point (12 atoms, 108 k-points, spin-polarised): 11 min on 16 vCPUs (AMD EPYC).", "Together these used 8.5 vCPU-hours."]}}